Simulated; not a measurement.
{"material": "amorphous B₀.₆Ta₀.₄O₁.₉ on 4H-SiC", "family": "amorphous insulators on GaN and silicon carbide", "design": {"channel": "4H-SiC", "host": "B", "guest": "Ta", "share": 0.4, "nitrogen": 0}, "what": "one cell of amorphous B₀.₆Ta₀.₄O₁.₉", "formula": "Ta16B24O76", "method": "Quenched from the melt with the learned potential PET-MAD, which also gave the vibrations, and relaxed with its cell in r²SCAN (our DFT code). The gap with vibrations is from one snapshot, so its difference from the gap at rest is noisy. A gap is at Γ. It passes over one filled level for every 20 anions, and up to as many empty ones that are spread over fewer than ten atoms. The optical permittivity is from r²SCAN in VASP.", "check_against_measurements": {"summary": "Barriers for holes were compared with 18 photoemission values from three groups, mostly of simple oxides on GaN. A change of insulator within one group's values was 0.63 eV off, against 1.03 eV for predicting no change, but among the metal oxides alone it was hardly better than predicting no change. Barriers for electrons failed the same check (1.6 eV off, no better than no change), and oxynitrides, the interface's own dipole and the other properties are unchecked.", "properties": {"barrier for holes": {"bar": "missed, with an error in a change of 0.63 eV, where 0.5 was allowed and predicting no change gives 1.03", "least_change_taken_as_resolved": "0.65 eV"}}, "failed": {"barrier for electrons": "an error in a change of 1.63 eV, against a bar of 0.50 and 1.60 for predicting no change"}}, "caveats": ["The hybrid's gaps of these glasses can miss those of real films by about 2 eV either way. Silica's is 9.9 eV against a measured 8.9 (Afanas'ev and Stesmans, 2000), and MgO's barriers on GaN are 2.3 eV for holes and 0.1 for electrons, against a measured 1.2 and 2.8 (Supardan and colleagues, 2019)."], "caution": "Some of these results are doubtful; see the notes after them.", "quench_ps": 13.8, "partly_crystallised": false, "density_g_cm3": 4.333, "optical_permittivity_zz": 2.928, "gap_ev": {"r2scan": 4.314, "hse06": 5.423, "dielectric_dependent_pbe0": 7.081, "dielectric_dependent_pbe0_with_vibrations": 6.857}, "cations": {"B": {"anions_around": 2.958, "median_bond_angstrom": 1.365}, "Ta": {"anions_around": 5.5, "median_bond_angstrom": 1.934}}, "largest_force_left_ev_angstrom": 0.035, "structure_from_learned_potential": {"lattice_angstrom": [[11.855, 0.0, 0.0], [0.0, 11.855, 0.0], [0.0, 0.0, 11.855]], "sites_fractional": [["O", 0.0025, 0.8828, 0.4975], ["Ta", 0.7633, 0.4569, 0.7188], ["O", 0.6542, 0.2556, 0.0312], ["B", 0.7509, 0.0352, 0.9429], ["B", 0.0741, 0.058, 0.9038], ["O", 0.1182, 0.1604, 0.4835], ["O", 0.9473, 0.25, 0.5426], ["B", 0.8612, 0.2076, 0.3204], ["B", 0.0073, 0.3308, 0.047], ["O", 0.5228, 0.3621, 0.1328], ["O", 0.7156, 0.4122, 0.1374], ["O", 0.5894, 0.5867, 0.8781], ["O", 0.8233, 0.7598, 0.8863], ["O", 0.9889, 0.3965, 0.9544], ["Ta", 0.9225, 0.6612, 0.8033], ["O", 0.3686, 0.7208, 0.5024], ["O", 0.2294, 0.2037, 0.6925], ["Ta", 0.7022, 0.5622, 0.1976], ["O", 0.0921, 0.3535, 0.1213], ["O", 0.4174, 0.0513, 0.6334], ["O", 0.3633, 0.027, 0.0677], ["Ta", 0.1052, 0.7281, 0.2283], ["O", 0.393, 0.0623, 0.8306], ["B", 0.4373, 0.9351, 0.6186], ["O", 0.5665, 0.2245, 0.4991], ["O", 0.0818, 0.3686, 0.6329], ["B", 0.0113, 0.1968, 0.462], ["B", 0.6969, 0.0766, 0.2643], ["O", 0.2589, 0.816, 0.9301], ["Ta", 0.2505, 0.1174, 0.5599], ["O", 0.0258, 0.7063, 0.9354], ["B", 0.8049, 0.837, 0.9695], ["Ta", 0.4187, 0.4524, 0.2177], ["O", 0.1945, 0.6869, 0.0963], ["O", 0.7016, 0.3634, 0.5837], ["B", 0.393, 0.0444, 0.1789], ["O", 0.3061, 0.4409, 0.762], ["O", 0.1857, 0.0774, 0.9], ["O", 0.969, 0.8107, 0.3047], ["O", 0.8003, 0.1261, 0.2672], ["Ta", 0.2412, 0.3674, 0.6327], ["O", 0.4391, 0.8685, 0.7106], ["Ta", 0.8066, 0.8538, 0.2336], ["O", 0.833, 0.913, 0.3873], ["B", 0.8648, 0.42, 0.3271], ["O", 0.1353, 0.7016, 0.5213], ["B", 0.5605, 0.5881, 0.7645], ["Ta", 0.3526, 0.6938, 0.0383], ["O", 0.561, 0.5493, 0.2488], ["O", 0.3217, 0.2839, 0.5294], ["O", 0.9323, 0.2446, 0.0686], ["O", 0.3981, 0.1516, 0.2171], ["Ta", 0.5976, 0.2336, 0.8809], ["B", 0.6328, 0.2944, 0.5428], ["O", 0.7017, 0.6118, 0.0409], ["O", 0.4192, 0.9594, 0.2511], ["O", 0.4532, 0.7565, 0.9298], ["O", 0.8926, 0.3624, 0.6961], ["O", 0.8508, 0.8342, 0.0771], ["B", 0.2621, 0.5021, 0.8511], ["O", 0.021, 0.5337, 0.8156], ["O", 0.6959, 0.9678, 0.2181], ["O", 0.9954, 0.7718, 0.7128], ["O", 0.4656, 0.7914, 0.3448], ["O", 0.7292, 0.7242, 0.2493], ["O", 0.8506, 0.589, 0.677], ["O", 0.1295, 0.572, 0.3297], ["O", 0.8198, 0.3141, 0.3329], ["O", 0.2189, 0.761, 0.3261], ["B", 0.9749, 0.3257, 0.6253], ["B", 0.9176, 0.1581, 0.9946], ["B", 0.9392, 0.8714, 0.4055], ["O", 0.4594, 0.9001, 0.5121], ["O", 0.2284, 0.7711, 0.7138], ["O", 0.1762, 0.4515, 0.912], ["O", 0.4444, 0.3395, 0.3385], ["O", 0.9889, 0.6064, 0.2069], ["O", 0.6018, 0.1243, 0.3049], ["B", 0.4298, 0.8449, 0.2502], ["Ta", 0.2595, 0.6211, 0.4342], ["B", 0.0628, 0.4626, 0.8954], ["Ta", 0.4638, 0.1878, 0.362], ["O", 0.3521, 0.1002, 0.4324], ["O", 0.2392, 0.2434, 0.0425], ["O", 0.4624, 0.6389, 0.7305], ["O", 0.039, 0.9466, 0.9066], ["O", 0.4029, 0.556, 0.0862], ["O", 0.4066, 0.7847, 0.1552], ["O", 0.3551, 0.556, 0.3279], ["O", 0.2991, 0.6066, 0.8811], ["O", 0.9647, 0.174, 0.3601], ["O", 0.5223, 0.1852, 0.7387], ["O", 0.6755, 0.3532, 0.8163], ["B", 0.446, 0.102, 0.7385], ["B", 0.0287, 0.5333, 0.2873], ["B", 0.2045, 0.3286, 0.1119], ["Ta", 0.3246, 0.1359, 0.9594], ["O", 0.9793, 0.4375, 0.3279], ["O", 0.2518, 0.5019, 0.5392], ["O", 0.6817, 0.0988, 0.8762], ["O", 0.1964, 0.9671, 0.5935], ["O", 0.7855, 0.5414, 0.8692], ["O", 0.9978, 0.144, 0.9109], ["O", 0.8326, 0.0828, 0.0086], ["B", 0.6313, 0.3422, 0.103], ["B", 0.6923, 0.5803, 0.9309], ["O", 0.6279, 0.5413, 0.6856], ["O", 0.7336, 0.9228, 0.9402], ["B", 0.432, 0.8034, 0.4545], ["Ta", 0.1112, 0.8225, 0.6102], ["Ta", 0.3675, 0.7504, 0.7922], ["Ta", 0.1101, 0.8238, 0.9816], ["O", 0.2797, 0.3857, 0.1757], ["O", 0.0873, 0.8639, 0.1339], ["O", 0.4459, 0.2424, 0.9397], ["O", 0.7952, 0.511, 0.3195]]}, "structure_after_r2scan": {"lattice_angstrom": [[11.885, -0.225, 0.082], [-0.225, 11.789, 0.117], [0.082, 0.117, 11.961]], "sites_fractional": [["O", 0.0065, 0.8734, 0.4968], ["Ta", 0.7644, 0.4631, 0.7129], ["O", 0.6388, 0.2523, 0.0277], ["B", 0.7437, 0.0301, 0.9475], ["B", 0.0699, 0.06, 0.9109], ["O", 0.1234, 0.1723, 0.4856], ["O", 0.9509, 0.2557, 0.5428], ["B", 0.8642, 0.1951, 0.3264], ["B", 0.002, 0.3292, 0.0512], ["O", 0.509, 0.3673, 0.1188], ["O", 0.7043, 0.4015, 0.1396], ["O", 0.591, 0.5921, 0.8812], ["O", 0.8274, 0.7629, 0.8915], ["O", 0.9829, 0.4026, 0.9649], ["Ta", 0.9234, 0.6642, 0.8104], ["O", 0.3712, 0.7198, 0.4962], ["O", 0.2269, 0.2013, 0.6953], ["Ta", 0.7032, 0.5524, 0.1961], ["O", 0.0918, 0.3414, 0.1192], ["O", 0.4129, 0.0524, 0.6302], ["O", 0.3593, 0.0336, 0.0641], ["Ta", 0.1061, 0.7284, 0.2298], ["O", 0.3903, 0.0594, 0.8276], ["B", 0.4383, 0.9385, 0.6115], ["O", 0.5764, 0.2318, 0.4876], ["O", 0.084, 0.3666, 0.6458], ["B", 0.0154, 0.2016, 0.4656], ["B", 0.7001, 0.0634, 0.2684], ["O", 0.2593, 0.8201, 0.9261], ["Ta", 0.2535, 0.1251, 0.5601], ["O", 0.0244, 0.7059, 0.9427], ["B", 0.8044, 0.8364, 0.9749], ["Ta", 0.4136, 0.4543, 0.2146], ["O", 0.1948, 0.691, 0.0964], ["O", 0.7035, 0.38, 0.5736], ["B", 0.3915, 0.0502, 0.1731], ["O", 0.304, 0.4449, 0.7673], ["O", 0.1818, 0.0808, 0.8981], ["O", 0.9734, 0.8066, 0.3052], ["O", 0.8078, 0.1074, 0.2761], ["Ta", 0.2432, 0.3691, 0.6402], ["O", 0.4516, 0.8718, 0.7028], ["Ta", 0.8088, 0.8472, 0.2373], ["O", 0.8361, 0.8982, 0.3915], ["B", 0.8615, 0.4072, 0.3255], ["O", 0.1402, 0.6991, 0.525], ["B", 0.5622, 0.5929, 0.7689], ["Ta", 0.3516, 0.7008, 0.0364], ["O", 0.5603, 0.5456, 0.2449], ["O", 0.3304, 0.2903, 0.5415], ["O", 0.9211, 0.2445, 0.0738], ["O", 0.4079, 0.1571, 0.2093], ["Ta", 0.5985, 0.23, 0.875], ["B", 0.6388, 0.306, 0.5315], ["O", 0.7061, 0.6047, 0.0407], ["O", 0.408, 0.9638, 0.2476], ["O", 0.4538, 0.766, 0.9265], ["O", 0.8905, 0.3669, 0.6916], ["O", 0.8508, 0.8356, 0.0806], ["B", 0.2596, 0.5059, 0.8539], ["O", 0.0188, 0.5376, 0.8208], ["O", 0.6941, 0.9541, 0.2255], ["O", 0.0029, 0.7759, 0.7189], ["O", 0.4666, 0.7989, 0.3389], ["O", 0.7343, 0.7128, 0.2519], ["O", 0.8558, 0.5965, 0.6782], ["O", 0.1232, 0.5721, 0.3362], ["O", 0.8172, 0.2987, 0.3339], ["O", 0.2225, 0.7603, 0.3234], ["B", 0.976, 0.3288, 0.6276], ["B", 0.9115, 0.1565, 0.0028], ["B", 0.9424, 0.8616, 0.4072], ["O", 0.4544, 0.9068, 0.5043], ["O", 0.2363, 0.7763, 0.7095], ["O", 0.1713, 0.455, 0.9146], ["O", 0.4516, 0.3406, 0.332], ["O", 0.9919, 0.6007, 0.2053], ["O", 0.6074, 0.1163, 0.302], ["B", 0.427, 0.8505, 0.2457], ["Ta", 0.2577, 0.62, 0.4333], ["B", 0.0586, 0.467, 0.9013], ["Ta", 0.473, 0.1887, 0.3531], ["O", 0.3555, 0.1125, 0.4299], ["O", 0.245, 0.2457, 0.0391], ["O", 0.4666, 0.6437, 0.734], ["O", 0.0341, 0.9473, 0.9141], ["O", 0.3968, 0.5622, 0.0878], ["O", 0.4086, 0.7907, 0.1509], ["O", 0.3499, 0.5523, 0.3269], ["O", 0.2989, 0.6114, 0.882], ["O", 0.9677, 0.1705, 0.3676], ["O", 0.5312, 0.1761, 0.7332], ["O", 0.6812, 0.3514, 0.8118], ["B", 0.4468, 0.0977, 0.7353], ["B", 0.0267, 0.5286, 0.2881], ["B", 0.2042, 0.3234, 0.1107], ["Ta", 0.3225, 0.1396, 0.9521], ["O", 0.9759, 0.4289, 0.3252], ["O", 0.2495, 0.5007, 0.5402], ["O", 0.677, 0.0936, 0.8812], ["O", 0.1954, 0.9713, 0.5884], ["O", 0.7847, 0.5439, 0.8664], ["O", 0.9982, 0.1461, 0.9254], ["O", 0.8247, 0.0796, 0.0124], ["B", 0.6164, 0.3393, 0.0967], ["B", 0.6937, 0.5802, 0.9305], ["O", 0.6281, 0.5445, 0.6917], ["O", 0.7277, 0.916, 0.9471], ["B", 0.4319, 0.8082, 0.4479], ["Ta", 0.1158, 0.822, 0.6094], ["Ta", 0.3724, 0.7558, 0.7894], ["Ta", 0.1118, 0.826, 0.983], ["O", 0.2742, 0.3805, 0.1802], ["O", 0.0927, 0.8653, 0.1337], ["O", 0.4434, 0.2481, 0.9203], ["O", 0.7917, 0.4955, 0.3167]]}, "notes_on_the_results": {"known_limit": "Against 12 measured cases on GaN and SiC, ten of this method's conduction edges were within about 0.8 eV, as often high as low. MgO's was about 3 eV too low, and that of an oxide of Al and Ti 1.5 eV too high. So a change in the barrier for electrons between insulators was no better than predicting none. "}, "run_times": ["r²SCAN and HSE06 on the channel's crystal in our DFT code (8 atoms): 8 s on 16 vCPUs (Intel Xeon).", "melt, quench and vibrations of the glass with PET-MAD, 6 runs (116 atoms): 1,143 to 2,749 s each on 4 vCPUs (AMD EPYC, Intel Xeon).", "r²SCAN relaxation of the glass in our DFT code, 6 runs (116 atoms): 215 to 746 s each on 16 vCPUs (AMD EPYC, Intel Xeon).", "levels of the glass in our DFT code, once with HSE06 and twice with dielectric-dependent PBE0, 6 runs (116 atoms): 225 to 488 s each on 16 vCPUs (AMD EPYC, Intel Xeon).", "melt and quench of the insulator on the channel with PET-MAD, 10 runs (290 atoms): 1,222 to 2,003 s each on 16 vCPUs (AMD EPYC).", "r²SCAN relaxation of the stack in our DFT code, 10 runs (386 atoms): 206 to 440 s each on 16 vCPUs (AMD EPYC, Intel Xeon)."]}